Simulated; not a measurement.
{"formula": "Pt3Tl2", "space_group": "P6_3/mmc", "property": "optical response and colour of a metal", "method": {"name": "r²SCAN", "program": "dft", "known_error": "In our tests on 21 metals, its reflectance near 633 nm missed the measured one by 4 percentage points in the median, but by 19 to 28 in copper, TiN and AuAl₂, and in an earlier test by 38 in VN."}, "notes": ["The spectrum is that of independent particles, without local fields or spin–orbit coupling. The free electrons' damping isn't calculated, but taken as 0.1 eV. The transitions between bands are smeared by 0.1 eV, and their lifetimes, which would smooth peaks and dips, are left out.", "A reflectance is a flat surface's at normal incidence, and the colour is that of its mirror reflection in daylight. They and ε are means over polarisations. The film is free-standing and has that mean ε, and the sunlight is AM1.5G. The sphere is far smaller than the wavelength, and a value for a range is a mean over photon energy.", "The lowest plasmon is taken as the first energy at which ε₁ rises through zero with an ε₂ under 2, or under 5 if that zero is sharp. The strongest peak of energy loss can lie far higher. Over 8 eV ε₁ often grazes zero, so the plasmon can be many eV wide, and another zero could have counted. Its energy hasn't been tested against measurement."], "values": {"unscreened_plasma_energy_of_free_electrons_eV": 1.95, "polarisation_of_plasmon_and_onset": "none, as they are those of the mean ε", "lowest_plasmon_eV": 10.94, "interband_onset_eV": null, "reflectance_percent": {"450 nm": 59, "550 nm": 66, "633 nm": 62, "650 nm": 62}, "permittivity_at_633_nm": {"ε1": 3.0, "ε2": 37}, "interband_ε2": {"0.5 eV": 64, "0.75 eV": 72, "1 eV": 40, "1.25 eV": 33, "1.5 eV": 29, "2 eV": 37, "3 eV": 13, "5 eV": 7.6}, "colour_CIELAB": {"L*": 84, "a*": -3, "b*": 4, "C*": 5}, "sunlight_absorbed_by_an_opaque_piece_percent": 39, "daylight_through_a_10_nm_film_percent": 14, "width_of_hyperbolic_range_eV": 0.0, "absorption_of_a_small_sphere_in_water_um2_per_um3": {"400 to 700 nm": 13, "700 to 1350 nm": 3.6}, "mean_interband_ε2_from_800_to_2500_nm": 48}, "structure": {"cell": {"a": 5.688, "c": 14.02}, "sites": [["Pt", "12k", 0.166, 0.332, 0.0866], ["Tl", "2b", 0, 0, 0.25], ["Tl", "2c", "1/3", "2/3", 0.25], ["Tl", "4f", "1/3", "2/3", 0.592]], "relaxed_in": "r²SCAN", "starting_structure": "a measured one from the Crystallography Open Database"}, "ground_state": {"method": "r²SCAN", "program": "dft", "energy_above_hull_meV_per_atom": 0, "magnetic_order": "none"}, "notes_on_the_results": {"notes": ["The free electrons' plasma energy is 1.95 eV (1.9 across c and 2.0 along c). The mean ε₁ first rises through zero at 0.19 eV, but with an ε₂ of 49 that is too damped to count as a plasmon. The lowest zero that is sharp, or has little loss, is the plasmon at 10.94 eV.", "Up to 8 eV, the mean ε₂ of the transitions between bands has local peaks of 77 at 0.7 eV and 37 at 1.9 eV. It is already over 1 at 0.3 eV, the lowest energy that is looked at, so no onset is given. A clear window, in which it stays under 1 just above the plasmon, is looked for only where the plasmon lies under 5 eV.", "At 633 nm, by axis, ε is 6.8 + 38i across c and −4.6 + 34i along c. Depending on the polarisation, it reflects 61% across c and 64% along c, a contrast of 3 points.", "The absorption of a small sphere of it in water has no strong, clear peak between 0.5 and 5 eV, but rises to 62 μm² per μm³ by 5 eV. The sphere's plasmon needs ε₁ near −3.5 and a small ε₂.", "From 4.92 eV to 5.57 eV, ε₁ is negative for one polarisation and positive for another, and that is the widest of several such stretches. But to count as hyperbolic it has to be larger in size than ε₂ in both, and no such range is 0.05 eV wide. Within that stretch it comes nearest at 5.44 eV, where ε is −1.4 + 6.6i across c and 0.35 + 6.5i along c."]}, "run_times": {"this_property": ["r²SCAN single point with independent-particle optics (20 atoms, 192 k-points, 334 bands, k·p interpolation between the k-points): 5.5 min on 4 vCPUs (AMD EPYC)."]}}